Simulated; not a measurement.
{"formula": "Hf9V4S", "space_group": "P6_3/mmc", "property": "electric field gradients and quadrupole couplings", "method": {"name": "r²SCAN", "program": "dft", "known_error": "In our tests on 74 crystals, none a known magnet or with a U, 83 quadrupole couplings lay typically 10% from the measured ones, but small ones can be far off, and in four salts with nearly degenerate d orbitals Fe's Mössbauer splittings were mostly 1.6 to 3 times too large."}, "notes": ["The gradients are for atoms at rest. Vzz is the tensor's principal value of largest size. A coupling is the size of eQVzz/h, for the isotope's tabulated quadrupole moment Q (Stone, IAEA, INDC(NDS)-0833, 2021). A site's number counts its element's sites in the structure's order.", "Spin–orbit coupling is left out, which can move the gradients at and beside Hf. In our tests it moved some heavy elements' by next to nothing, and Bi's in Bi₂Se₃ by over half."], "caution": "Some of these results are doubtful; see the notes after them.", "values": {"sites": {"Hf1": {"Vzz_1e21_V_per_m2": -31.2, "asymmetry": 0.48, "isotope": "177Hf", "quadrupole_coupling_size_MHz": 2543, "highest_NQR_line_MHz": 532}, "Hf2": {"Vzz_1e21_V_per_m2": -8.18, "asymmetry": 0.4, "isotope": "177Hf", "quadrupole_coupling_size_MHz": 666, "highest_NQR_line_MHz": 140}, "V1": {"Vzz_1e21_V_per_m2": 3.97, "asymmetry": 0.04, "Vzz_axis": "along c", "isotope": "51V", "quadrupole_coupling_size_MHz": 4.99, "highest_NQR_line_MHz": 1.07}, "V2": {"Vzz_1e21_V_per_m2": -1.1, "asymmetry": 0.5, "Vzz_axis": "along c", "isotope": "51V", "quadrupole_coupling_size_MHz": 1.39, "highest_NQR_line_MHz": 0.289}, "S": {"Vzz_1e21_V_per_m2": -3.17, "asymmetry": 0.0, "isotope": "33S", "quadrupole_coupling_size_MHz": 5.33, "highest_NQR_line_MHz": 2.66}}}, "structure": {"cell": {"a": 8.543, "c": 8.408}, "sites": [["Hf", "6h", 0.5431, 0.0862, 0.25], ["Hf", "12k", 0.1958, 0.3916, 0.0498], ["V", "2a", 0, 0, 0], ["V", "6h", 0.8929, 0.7858, 0.25], ["S", "2c", "1/3", "2/3", 0.25]], "relaxed_in": "r²SCAN", "starting_structure": "a calculated one from the Materials Project"}, "ground_state": {"method": "r²SCAN", "program": "dft", "energy_above_hull_meV_per_atom": 24, "magnetic_order": "ferrimagnetic", "kind_of_order_is_decided_in_this_method": false}, "notes_on_the_results": {"notes": ["By Löwdin's projections, V1's d orbitals hold 4.02 electrons, and dxy + dx²−y² − (dxz + dyz)/2 − dz² is −0.22, with z along the axis of Vzz; V2's d orbitals hold 3.95 electrons, and dxy + dx²−y² − (dxz + dyz)/2 − dz² is −0.05, with z along the axis of Vzz. These counts move charge from anions to cations, so they compare only between sites with like neighbours, and to about 0.03 electron. A positive imbalance makes Vzz more positive, but uneven p orbitals, which aren't counted, often outweigh it.", "At Hf1, Hf2 and S, a coarser mesh of k-points may change the gradient by up to a quarter, or by 0.04 × 10²¹ V/m² where it is small.", "The gradients are those of the magnetic state, whose order, uneven filling of the orbitals or slight distortion can give a site a gradient or an asymmetry that the structure's symmetry forbids. Where it makes a site's atoms differ, the largest is given. Vzz runs from −1.10 to −1.04 at V2. An NQR line leaves out the hyperfine field of that order, which would split it.", "The remaining notes are on the crystal's structure and ground state.", "The magnetic order is undecided, since the lowest states are too close to rank with confidence. DFT often gives a metal weak moments that the real one lacks, so this one's may not be real."]}, "run_times": {"this_property": ["r²SCAN single point with electric field gradients, 2 runs (28 atoms, spin-polarised): 3.8 min (5×5×5 k-mesh) and 6.6 min (6×6×6 k-mesh) on 16 vCPUs (AMD EPYC).", "r²SCAN single point (28 atoms, 6×6×6 k-mesh, spin-polarised): 11 min on 16 vCPUs (AMD EPYC).", "Together these used 5.7 vCPU-hours."]}}